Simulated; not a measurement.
{"material": "amorphous As₂₇Ge₁₈Se₅₅", "nominal_atomic_percent": {"As": 27.0, "Ge": 18.0, "Se": 55.0}, "how_its_cells_were_made": "A learned potential (a NEP) cooled 6 melts of about 100 atoms (starting temperature 1200 K) at 0.7 K/ps, under 0.3 GPa, and another, PET-MAD, annealed them. VASP, in r²SCAN+rVV10 without spin, then relaxed each glass's atoms and volume at 0 K. The melts were cooled under a load, which was chosen to bring six trial glasses near their measured densities. So fast a quench leaves more disorder than a real glass has, and the composition may really crystallise or unmix.", "cell": "Number 4 of 6. One cell's values scatter about the glass's.", "atoms_in_the_cell": {"As": 28, "Ge": 18, "Se": 56}, "structure": {"method": "A learned potential's quench, last relaxed in r²SCAN+rVV10 by our DFT code.", "cubic_cell_side_angstrom": 14.472, "positions_angstrom": {"As": [[8.17, 3.88, 13.32], [10.76, 10.79, 6.9], [0.94, 6.54, 2.31], [5.1, 2.62, 11.19], [0.4, 5.09, 9.3], [10.25, 2.27, 10.14], [2.45, 14.38, 11.59], [11.14, 7.29, 6.3], [13.19, 12.61, 12.02], [2.55, 2.82, 13.45], [9.94, 13.49, 3.85], [5.77, 8.38, 7.75], [5.72, 0.89, 9.56], [4.16, 1.07, 7.63], [7.85, 5.61, 0.62], [2.68, 2.32, 11.05], [13.75, 4.14, 12.32], [6.91, 7.87, 9.89], [6.57, 11.8, 1.77], [5.66, 1.0, 13.06], [13.06, 0.29, 10.8], [9.27, 8.93, 6.16], [0.09, 11.21, 6.45], [3.82, 9.6, 1.97], [3.48, 9.24, 13.91], [12.07, 0.29, 3.38], [11.12, 0.04, 9.29], [3.51, 4.47, 3.2]], "Ge": [[12.31, 2.35, 1.63], [7.93, 10.97, 9.03], [0.45, 11.96, 8.85], [9.67, 6.73, 13.88], [5.85, 2.44, 4.49], [13.86, 13.04, 3.55], [2.09, 9.11, 8.32], [0.63, 11.06, 0.73], [6.27, 14.0, 4.76], [12.98, 7.95, 14.06], [14.07, 3.3, 4.51], [10.83, 11.24, 4.46], [1.8, 4.44, 6.24], [14.45, 9.01, 11.13], [9.44, 2.32, 0.31], [6.94, 8.86, 14.0], [9.69, 13.6, 11.08], [8.85, 4.99, 8.12]], "Se": [[0.44, 13.34, 1.41], [10.17, 3.32, 2.33], [3.01, 6.03, 4.98], [14.28, 4.24, 2.29], [7.9, 1.28, 4.75], [3.75, 7.49, 8.77], [6.12, 2.49, 0.35], [10.94, 6.12, 8.41], [2.11, 9.93, 6.12], [1.69, 2.34, 5.15], [0.82, 13.27, 5.46], [5.63, 10.63, 8.59], [5.12, 3.08, 6.67], [9.85, 13.13, 1.49], [2.39, 10.97, 9.77], [10.94, 12.43, 12.73], [4.61, 0.65, 3.49], [13.04, 11.06, 10.13], [3.38, 0.53, 13.91], [6.06, 6.67, 13.84], [12.96, 10.32, 0.01], [2.47, 4.15, 8.46], [7.23, 5.49, 9.77], [10.21, 5.09, 12.31], [9.0, 2.62, 8.12], [7.17, 11.88, 4.15], [13.51, 3.23, 10.08], [5.93, 4.44, 3.24], [0.57, 6.83, 14.39], [8.94, 12.32, 7.36], [4.16, 11.96, 2.01], [6.9, 9.4, 1.87], [12.35, 1.8, 5.21], [4.38, 13.55, 10.49], [0.23, 2.22, 13.56], [9.93, 9.18, 3.78], [12.4, 7.72, 11.78], [10.07, 5.68, 4.89], [14.42, 8.21, 8.75], [9.06, 8.88, 9.25], [8.67, 1.19, 11.68], [0.37, 14.34, 9.21], [8.15, 0.34, 0.92], [5.43, 10.38, 13.01], [1.23, 5.44, 11.55], [3.2, 6.11, 1.49], [13.94, 5.02, 6.17], [11.41, 6.98, 1.03], [1.46, 9.74, 2.49], [7.73, 12.24, 11.0], [5.35, 13.54, 6.9], [7.99, 5.51, 5.97], [11.54, 1.67, 13.88], [13.01, 10.85, 3.6], [2.15, 11.17, 13.39], [9.09, 8.9, 13.03]]}}, "density": {"method": "The volume that VASP's r²SCAN+rVV10 gave after the learned potential's quench.", "known_error": "It was about 4% under the measured density in 32 chalcogenide glasses and films.", "g_per_cm3": 4.29}, "thermal_conductivity": {"method": "Calculated by the harmonic theory of Allen and Feldman, in r²SCAN+rVV10 without spin, by our plane-wave PAW DFT code. That relaxed the cell's atoms again at its volume, to 0.003 eV/Å, and found its force constants by perturbation theory, at 300 eV and Γ. They were interpolated to 4×4×4 wavevectors, with the long-ranged forces of the Born charges. A mode's diffusivity sums its couplings to the others by the heat flux, and we gave that sum's delta function a Gaussian's standard deviation of 0.41 meV, which is four spacings of the lower half of the modes. The modes have Bose–Einstein statistics, and the structure is frozen at every temperature. Anharmonicity, the long free paths of sound waves, any electrons' heat and a film's interfaces are left out.", "known_error": "It usually reads low, and it failed its check on changes. For about 35 chalcogenide glasses and films at room temperature, it gave a median of about 0.75 of the measured value, and 0.6 to 1.15 for eight in ten. Most bulk selenides read about 0.7, as did Ge₂Sb₂Te₅, the best-measured film, while one laboratory's films and two Te-rich glasses mostly read high. It followed the changes among bulk Ge–Ga–Se glasses, but among like tellurides it did worse than assuming none. Other temperatures are unchecked, and many such glasses soften or crystallise below 600 K.", "at_300_k_w_per_m_k": 0.149, "along_x_y_and_z_at_300_k_w_per_m_k": [0.144, 0.161, 0.141], "by_temperature_w_per_m_k": {"100 K": 0.133, "150 K": 0.142, "200 K": 0.145, "250 K": 0.147, "300 K": 0.149, "400 K": 0.15, "500 K": 0.15, "600 K": 0.151}}, "dielectric_response": {"method": "Perturbation theory in r²SCAN+rVV10 by our DFT code, on one shifted k-point, with the ions' part from the harmonic modes at Γ. One soft mode can dominate that part in a cell.", "known_error": "These weren't checked against measurements, and defect levels in a quenched cell's gap can inflate them. In 99 chalcogenide cells the electronic constant was a median 6% above that of a method in VASP, and the static one 9%.", "electronic_dielectric_constant": 7.58, "static_dielectric_constant": 11.4, "mean_born_charges_e": {"As": 1.04, "Ge": 2.36, "Se": -1.28}}, "run_times": ["r²SCAN+rVV10 relaxation, perturbation theory with a field and Allen–Feldman sums in our DFT code (102 atoms): 1,216 s on 16 vCPUs (AMD EPYC)."]}